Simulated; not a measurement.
{"formula": "LiInSnCl6", "space_group": "P-31c", "property": "effective masses", "method": {"name": "r²SCAN+rVV10 without spin–orbit coupling or phonons, as the bare bands' conductivity masses, averaged over each edge's carriers at 300 K", "program": "The DFT code and BoltzTraP2 26.3.1", "known_error": "In our tests against HSE06 with spin–orbit coupling, r²SCAN's mean masses were 8% off for the electrons of 12 semiconductors and 13% off for the holes of nine, which were mostly too light."}, "notes": ["A carrier's mass is the harmonic mean over directions.", "The distance to the next band is the least at one k-point, among the states within 0.1 eV of the edge.", "Spin–orbit coupling on its heavy atoms can change the masses markedly.", "Coordinates of k are in the reciprocal axes of the conventional cell.", "The remaining notes are on the crystal's structure and ground state.", "The gap of a halide in r²SCAN+rVV10 is typically 25 to 35% too narrow, by our tests."], "structure": {"cell": {"a": 6.501, "c": 12.195}, "sites": [["Li", "2c", "1/3", "2/3", 0.25], ["In", "2d", "2/3", "1/3", 0.25], ["Sn", "2b", 0, 0, 0], ["Cl", "12i", 0.0014, 0.3601, 0.6323]], "relaxed_in": "r²SCAN+rVV10", "starting_structure": "a calculated one from the Alexandria database"}, "values": {"electron_mass_mₑ": 1.1, "electron_masses_by_direction_mₑ": {"in the ab plane": 1.1, "along c": 0.98}, "electron_density_of_states_mass_mₑ": 2.3, "effective_density_of_conduction_states_at_300_K_per_cm3": 8.6e+19, "conduction_bottom_at": "M", "distance_to_the_next_conduction_band_eV": 0.15, "hole_mass_mₑ": 0.89, "hole_masses_by_direction_mₑ": {"in the ab plane": 1.2, "along c": 0.6}, "hole_density_of_states_mass_mₑ": 1.4, "effective_density_of_valence_states_at_300_K_per_cm3": 4.2e+19, "valence_top_at": "near k = (0.33, 0.33, 0.35)", "distance_to_the_next_valence_band_eV": 0.63}, "ground_state": {"method": "r²SCAN+rVV10", "program": "dft", "energy_above_hull_meV_per_atom": 23, "magnetic_order": "none"}, "run_times": {"this_property": ["r²SCAN+rVV10 single point with band energies, 5 runs (18 atoms, 32 k-points): from 10 s (bands at 24 k-points) to 41 s (bands at 320 k-points) on 16 vCPUs (Intel Xeon), summing to 1.9 min.", "BoltzTraP2, band interpolation and Boltzmann transport (18 atoms, 4 bands, 394 irreducible k-points): 3 s on 4 vCPUs (Intel Xeon).", "Together these used 30 vCPU-minutes."]}}